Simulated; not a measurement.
{"step": "NH3* → NH2* + H*", "covered_by": "N*, 9 in the cell, or 5.9 a nm²", "face": "NbSi₂(10-12)", "about": "Part of a network of reactions for the thermal atomic layer deposition of NbSi2 on itself. The slab was cut from the crystal at rev-vdW-DF2's lattice (a = 4.810, c = 6.607 Å), and is 7.6 Å thick, with its lowest 52% of atoms held and Si outermost. In rev-vdW-DF2 it had the lowest surface energy, by only 1 to 3%, of 24 endings of 6 low-index faces that aren't polar, each in its smallest cell, at chemical potentials midway between those of the film's equilibria with its two neighbouring solids. In rev-vdW-DF2's tests of this slab with Cl, CO and an adatom, a finer k-mesh than the energies' moved an energy of adsorption by up to 0.006 eV (0.5%), a wider cell (where the site was the same) by 0.01 eV (1.0%), and more held layers by 0.03 eV (2.5%), where the percentages are of those energies' mean size.", "method": "Plane-wave PAW DFT in our DFT code. rev-vdW-DF2 made the structures and vibrations, from starts that learned potentials proposed, and r²SCAN+rVV10, optB88-vdW and RPBE are single points on those structures. optB88-vdW is close kin to rev-vdW-DF2, so their agreement shows little. RPBE has no dispersion, so it binds large fragments too weakly, to the slab and to each other. A star marks what is adsorbed. Energies are electronic, with no zero-point energy unless they say so. PET-MAD ran with D3 dispersion. The slab is Nb27Si60, with its lowest 45 atoms held, in a cell of 1.53 nm² by 22.5 Å, with a dipole correction. Its k-mesh is 2×2 shifted for structures and 3×3 shifted for energies, which are extrapolated from a Gaussian smearing of 0.2 eV. Each energy had a search for lower electronic states. rev-vdW-DF2's also tested for a magnet, and the other methods have spin only where it found one. In a bond or a structure the slab's atoms are marked (s) and the layer's (l), and z is from the slab's highest atom under the layer alone. Atoms count as bonded within 1.22 times the sum of their covalent radii plus 0.1 Å, and hollows of different stacking aren't told apart. Wavenumbers are with the slab held still, so by the reduced mass the stretch of a bond to one of its atoms is too low, by up to about half where that atom is much the lighter. The layer is held still too, so the stretch of a heavy atom's bond to one of its light atoms can be several times too low. The layer's copies are spectators, and whatever the equation names is added to them. Every structure has that same count, which stay whole on the slab but are arranged anew, and its energy is taken against the layer alone, as its own search arranged it, which needn't be the lowest way. What is added can squeeze the spectators into the rest of a small cell, which can cost more than on a wide face at this coverage. Only a metal atom that is added, bare or in a complex, may bond to spectators, and not if one of its ligands is their like. Any other bond to one counts as another species, and so as another step. Whether such a layer would form, or last at a process's temperature, isn't tested here. Each reactant and product is at its lowest found, in a cell of its own with the whole layer.", "the_layer_alone_in_rev-vdW-DF2": {"copies_by_their_bonds": {"N to 2 Nb and 1 Si": 4, "N to 1 Nb and 2 Si": 3, "N to 1 Nb and 3 Si": 2}, "it_rebuilds_the_face": "It moves atoms of the slab by up to about 1.0 Å."}, "search": "The learned potential PET-MAD began 18 scans and 40 guesses with the bonds half made, tried tops in 64 further arrangements of the spectators, and refined the lowest. A further search put DFT's top on the clean face among the spectators. DFT tried only the lowest few paths, and a lower one may exist. Moves between sites, of the spectators too, are taken to be faster than the step.", "known_errors": ["Against 15 barriers of small molecules on Ru, Rh, Ir and NiAl, derived from measurements (three are those of functionals that match molecular beams, one of them RPBE), the mean absolute error was 0.41 eV (46% of the mean size) in rev-vdW-DF2, 0.50 (55%) in r²SCAN+rVV10, 0.35 (39%) in optB88-vdW and 0.16 (18%) in RPBE. On average rev-vdW-DF2 put the 7 from the gas 0.56 eV (77%) too low, the 5 splittings on the surface 0.29 eV (31%) too low and the 3 recombinations 0.28 eV (22%) too high. In rev-vdW-DF2, 29 differences between them of over 0.2 eV (0.87 on average) were 58% off, and 86% had the right sign. So rev-vdW-DF2 missed our pass mark (0.2 eV and 25%, with differences under 50% off and 85% right in sign). RPBE met it. Trends between faces are barely tested. No measured case had a halogen, a precursor or a large ligand, or was on Mo or a silicide.", "That check is of clean faces. Among spectators only two values were checked, water's binding among O on Ru and CO's barrier to burning among O on Rh (with 0.44 of a layer, against the measured 0.5), and the mean absolute error was 0.18 eV (20% of the mean size) in rev-vdW-DF2, 0.33 (37%) in r²SCAN+rVV10, 0.18 (21%) in optB88-vdW and 0.27 (30%) in RPBE. These are too few for a pass.", "A lower arrangement may exist. A fragment that is no step's reactant has seldom had such a start.", "Of 161 random states and tops on covered faces, a search twice as long from another seed found one lower by over 0.1 eV for 29 (18%), by 1.12 eV at most, and only a higher one for 25. It found one for 1 of the 2 that had none.", "In 14 random cases with no spin in the narrower cells, VASP's r²SCAN+rVV10 gave the saddles' heights over their two ends within 0.008 eV of this program's on average (1.0% of their mean size), and 0.04 eV at worst."], "outcome": "The top is a saddle that was converged on DFT's forces, with a negative curvature along its mode. DFT relaxations from its two sides gave the structures before and after it. Those could stop at 0.05 eV/Å, so either may be a shelf and no true minimum.", "top_above_the_reactants_eV": {"covered": {"rev-vdW-DF2": 1.12, "r²SCAN+rVV10": 1.07, "optB88-vdW": 1.17, "RPBE": 1.32, "range": "0.25 eV, 21% of their mean size (0.10 eV without RPBE)"}, "clean": {"rev-vdW-DF2": 1.0, "r²SCAN+rVV10": 1.02, "optB88-vdW": 1.07, "RPBE": 1.16}}, "top_above_the_free_molecule_eV": {"covered": {"r²SCAN+rVV10": -0.18, "optB88-vdW": 0.09, "RPBE": 0.57, "signs": "differ"}, "clean": {"rev-vdW-DF2": 0.1, "r²SCAN+rVV10": 0.04, "optB88-vdW": 0.19, "RPBE": 0.7}}, "top_above_the_products_eV": {"covered": {"rev-vdW-DF2": 1.68, "r²SCAN+rVV10": 1.69, "optB88-vdW": 1.76, "RPBE": 1.6, "range": "0.16 eV, 10% of their mean size (0.08 eV without RPBE)"}, "clean": {"rev-vdW-DF2": 1.83, "r²SCAN+rVV10": 1.97, "optB88-vdW": 1.9, "RPBE": 1.81}}, "reaction_energy_eV": {"covered": {"rev-vdW-DF2": -0.56, "r²SCAN+rVV10": -0.62, "optB88-vdW": -0.59, "RPBE": -0.28, "range": "0.34 eV, 66% of their mean size (0.06 eV without RPBE)", "signs": "agree"}, "clean": {"rev-vdW-DF2": -0.83, "r²SCAN+rVV10": -0.95, "optB88-vdW": -0.82, "RPBE": -0.65}}, "rise_of_the_top_from_the_clean_face_eV": {"r²SCAN+rVV10": -0.22, "optB88-vdW": -0.1, "RPBE": -0.13, "signs": "agree"}, "rates": {"about": "By transition-state theory, at kT/h over the highest in free energy of the top and the two sides, with no tunnelling, diffusion or count of equivalent paths. Where two fragments meet, a constant is per site, and is to be multiplied by both coverages. The adsorbate's atoms vibrate harmonically on a rigid slab, with imaginary modes and those under 50 cm⁻¹ raised to that, which understates the entropy of what is loosely bound. They leave out the layer's own vibrations and the entropy of its arrangements.", "°C": [200, 300, 400], "forward": {"rev-vdW-DF2_zero_point_change_to_the_top_eV": -0.2, "rev-vdW-DF2_prefactor_over_the_top_at_300_°C_per_s": "7.7e+11", "log10_rate_constant_per_s": {"rev-vdW-DF2": [2.1, 3.8, 5.0], "r²SCAN+rVV10": [2.6, 4.2, 5.4], "optB88-vdW": [1.6, 3.4, 4.7], "RPBE": [-0.1, 2.0, 3.5], "range": [2.7, 2.2, 1.9], "range_without_RPBE": [1.0, 0.8, 0.7]}}, "backward": {"rev-vdW-DF2_zero_point_change_to_the_top_eV": -0.06, "rev-vdW-DF2_prefactor_over_the_top_at_300_°C_per_s": "6.9e+12", "log10_rate_constant_per_s": {"rev-vdW-DF2": [-4.5, -1.4, 0.7], "r²SCAN+rVV10": [-4.6, -1.5, 0.7], "optB88-vdW": [-5.3, -2.1, 0.2], "RPBE": [-3.6, -0.7, 1.3], "range": [1.7, 1.4, 1.1], "range_without_RPBE": [0.8, 0.7, 0.5]}}, "from_the_gas": {"about": "Of an ideal gas that is trapped at every collision, and then either leaves or takes this step, on 15 sites a nm². It assumes a free way to where the path begins, which may be a ready hole in the layer, so the real chance may be orders of magnitude lower.", "collisions_per_site_and_s_at_10_Pa": [20000.0, 18000.0, 16000.0], "log10_chance_per_collision_if_the_way_in_is_free": {"rev-vdW-DF2": [-3.1, -3.1, -3.1], "r²SCAN+rVV10": [-0.8, -1.2, -1.5], "optB88-vdW": [-3.6, -3.6, -3.5], "RPBE": [-8.8, -7.9, -7.1], "range": [8.0, 6.7, 5.6], "range_without_RPBE": [2.8, 2.4, 2.0]}}}, "in_rev-vdW-DF2": {"apart": {"NH3*": "N to 1 Si", "H*": "H to 1 Si", "NH2*": "N to 1 Nb and 1 Si"}, "along_the_path": {"before": {"eV_against_the_top_on_the_structures_mesh": -1.07, "parting_N1–H4_Å": 1.03, "bonded": "N to 1 Si"}, "top": {"eV_against_the_top_on_the_structures_mesh": 0.0, "parting_N1–H4_Å": 1.48, "bonded": "N to 1 Si"}, "after": {"eV_against_the_top_on_the_structures_mesh": -0.83, "parting_N1–H4_Å": 2.78, "bonded": "N to 1 Si; H to 1 Nb and 1 Si"}}, "at_the_top": {"bonds_to_the_slab_Å": {"N1–Si(s)": [1.79]}, "own_bonds_Å": {"N1–H2": 1.02, "N1–H3": 1.03}, "bader_charge_e": -0.54, "bader_charges_e": {"N1": -1.37, "H2": 0.39, "H3": 0.42, "H4": 0.02}, "work_function_eV": {"the_layer_alone": 4.83, "with_it": 4.58}, "wavenumbers_cm-1": "1342i 214 282 470 562 709 810 1005 1085 1437 3319 3449", "to_the_nearest_spectators_Å": ["H3–N(l) 2.21", "H4–N(l) 2.70", "N1–N(l) 2.96"], "structure_Å": "N1 0.00 0.00 0.72; H2 -0.15 -0.83 1.30; H3 -0.18 0.88 1.21; H4 -1.02 -0.04 -0.35; Si(s) 1.42 -0.02 -0.38; N(l) -0.53 2.42 -0.33; N(l) -3.55 -0.95 -0.23; N(l) 2.15 1.48 -0.69"}}, "doubts": ["The barrier to getting through the layer from the gas has no estimate here, and may be what limits this step.", "Some of these results are doubtful; see the notes after them."], "notes_on_the_results": {"doubts": ["NH3*, with the layer, moves an atom of the slab by about 1.1 Å, so it doesn't simply lie on the face as that was cut.", "In rev-vdW-DF2 1 of 2 starts of NH3* didn't stay as they were. The lowest of those became NH2* + H*, 0.29 eV below the given state, which may be short-lived.", "H*, with the layer, moves an atom of the slab by about 1.03 Å, so it doesn't simply lie on the face as that was cut.", "NH2*, with the layer, moves an atom of the slab by about 1.05 Å, so it doesn't simply lie on the face as that was cut.", "The top, with the layer, moves an atom of the slab by about 1.02 Å, so it doesn't simply lie on the face as that was cut."]}, "run_times": ["a search for a fragment's layers with the learned potential PET-MAD (111 atoms): 4,624 s on 16 vCPUs (AMD EPYC).", "anneals by molecular dynamics, and relaxations with a learned potential, and not DFT (96 atoms): 136 s on one shared H100.", "relaxations with a learned potential, and not DFT (96 atoms): 2 s on one shared H100.", "rev-vdW-DF2 relaxation of a slab in our DFT code, 5 runs (96 atoms): 78 to 128 s each on 16 vCPUs (AMD EPYC, Intel Xeon).", "rev-vdW-DF2 single point on a slab in our DFT code, with a search for lower electronic states, 3 runs (96 to 100 atoms): 25 to 306 s each on 16 vCPUs (AMD EPYC).", "a search for a fragment's poses with the learned potential PET-MAD (91 atoms): 166 s on 16 vCPUs (AMD EPYC).", "a search for a step's saddles with the learned potential PET-MAD, 3 runs (91 to 100 atoms): 878 to 2,460 s each on 16 vCPUs (Intel Xeon).", "a search for a fragment's poses among spectators with the learned potential PET-MAD (100 atoms): 478 s on 16 vCPUs (AMD EPYC).", "rev-vdW-DF2 search for a saddle and its ends in our DFT code, with the learned potential PET-MAD choosing the steps, 3 runs (100 atoms): 609 to 804 s each on 16 vCPUs (AMD EPYC, Intel Xeon).", "r²SCAN+rVV10 single point on a slab in our DFT code, with a search for lower electronic states, 2 runs (96 to 100 atoms): 140 to 190 s each on 16 vCPUs (AMD EPYC).", "optB88-vdW single point on a slab in our DFT code, with a search for lower electronic states, 2 runs (96 to 100 atoms): 54 to 80 s each on 16 vCPUs (AMD EPYC).", "RPBE single point on a slab in our DFT code, with a search for lower electronic states, 2 runs (96 to 100 atoms): 30 to 56 s each on 16 vCPUs (AMD EPYC).", "rev-vdW-DF2 force constants of an adsorbate by finite differences in our DFT code (100 atoms): 338 s on 16 vCPUs (AMD EPYC)."]}